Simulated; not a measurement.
{"formula": "Ca3SeS2", "space_group": "P-3m1", "property": "point defect", "of": {"defect": "Cl on S's site"}, "method": {"name": "r²SCAN supercell at one k-point, searched from several starting structures in PBEsol, corrected for its size, and set against HSE06's band edges", "program": "VASP 6.6.1, with our DFT code for the band edges and the permittivity, and pydefect 0.10.1 for the correction"}, "notes": ["Charges from +1 to −1 were calculated, in a supercell of 54 atoms whose images lie 12.2 Å apart. There, at one mean-value k-point, away from Γ, VASP relaxed ten defect structures with PBEsol, and then, with r²SCAN, the best at each charge that the defect held. A relaxation stops, often at its first step in the second functional, once it is predicted to gain under 4 meV more in the first or 8 meV in the second, and that gain is counted. One that runs out of steps may have up to 50 meV left. The size correction (after Kumagai and Oba) uses a static permittivity of 10.9 to 11.0 by axis.", "The remaining notes are on the crystal's structure and ground state.", "The gap in r²SCAN is typically 20 to 30% too narrow, by our tests."], "caution": "Some of these results are doubtful; see the notes after them.", "values": {"host_band_gap_eV": 3.11, "stable_charges": [1, 0], "transition_levels": [{"charges": "+1/0", "above_valence_band_eV": 3.06, "below_conduction_band_eV": 0.05, "kind": "shallow donor"}], "formation_energy_with_fermi_level_at_valence_band_top_eV": {"+1": -2.78, "0": 0.28}, "formation_energy_with_fermi_level_in_mid_gap_eV": -1.23, "growth_for_these_energies": {"favours_the_defect": "most", "chemical_potentials_from_elements_at_0_K_eV": {"Cl": -4.11, "S": -4.92}, "in_equilibrium_with": ["the phases into which the crystal would decompose, in its place", "elemental Ca", "solid CaS from the Materials Project", "solid CaCl₂ from the Materials Project"]}}, "structure": {"cell": {"a": 4.083, "c": 10.008}, "sites": [["Ca", "1a", 0, 0, 0], ["Ca", "2d", "1/3", "2/3", 0.3255], ["Se", "1b", 0, 0, 0.5], ["S", "2d", "1/3", "2/3", 0.8372]], "relaxed_in": "r²SCAN", "starting_structure": "a calculated one from the Open Quantum Materials Database"}, "ground_state": {"method": "r²SCAN", "program": "our DFT code", "energy_above_hull_meV_per_atom": 7, "magnetic_order": "none"}, "notes_on_the_results": {"notes": ["Aligned by the mean electrostatic potential, HSE06's valence-band top lies 0.34 eV below r²SCAN's, and its conduction-band bottom 0.21 eV above r²SCAN's, whose gap is 2.57 eV with the supercell's settings. Unless it is said below, a deep level stays put while those edges move, so its depth changes by that edge's shift.", "The level (+1/0) is shallow: no deeper state of its electron was found by a search that began in PBEsol, and a hydrogen-like model with a calculated band mass of 0.42 free-electron masses binds it by roughly 0.047 eV.", "At a charge of +1, it has 6 Ca at 2.99 Å, where S had 6 Ca at 2.87 Å.", "These energies put the crystal 7 meV per atom above its competing phases of other formulas, which is within the functional's error, so it is taken as level with them, which narrows the chemical potentials' range or fixes them.", "At a charge of −1 the extra electrons spread widely from each of the search's usual starting structures that settled in PBEsol, whose conduction band lies too low. So four distorted starting structures were relaxed again at a k-point where that band lies 0.56 eV higher. None gave a settled structure with those electrons localised in the gap. A DX centre isn't ruled out.", "Cl₂ is taken as no richer than at 1000 K and 1 bar, and all else is at 0 K. With the Fermi level less than 2.78 eV above the valence-band top its energy is below zero, so it would form until it had pushed the Fermi level back.", "Only the nearest neighbours are listed, so longer bonds may be left out. HSE06 often makes so wide a gap too narrow, by a few tenths of an eV or, in the widest, by over 2 eV, so levels may lie further from one edge or both than is given, and one just inside the true gap may be missed. The edges' error also passes into the formation energies of charged states, and of those with a shallow or localised carrier."], "on_the_method": {"known_error": "Twenty donors' levels were 0.15 eV from measured ones on average, but the seven deeper than 0.1 eV were 0.4 off and the worst 1.4; formation energies were 0.5 eV off for Schottky and Frenkel pairs, nearly all in halides, and a like calculation of neutral oxygen vacancies was 0.8 eV off."}}, "run_times": {"this_property": ["Our DFT code, r²SCAN single point (6 atoms, 72 k-points): 5 s on 4 vCPUs (Intel Xeon).", "Our DFT code, HSE06 single point (6 atoms, 72 k-points): 17 s on 16 vCPUs (AMD EPYC).", "Our DFT code, r²SCAN single point with band energies (6 atoms, 144 k-points, bands at 4 k-points): 5 s on 4 vCPUs (Intel Xeon).", "Our DFT code, r²SCAN DFPT Γ-point phonons, permittivity and Born charges with their ground state (6 atoms, 72 k-points, further k-points of its own for the field's response): 41 s on 4 vCPUs (Intel Xeon).", "pydefect, finite-size charge corrections, 9 runs: 2 s each on 4 vCPUs (Intel Xeon), summing to 18 s.", "Its runs, timed or not, include those on the perfect crystal, and any on an element, but not those behind its hull of competing phases."]}}